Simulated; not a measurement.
{"film": "amorphous In–Ga–Zn oxide (In:Ga:Zn = 5:1:6)", "defect": "an added O₂ molecule", "series": "O₂ molecules in amorphous In–Ga–Zn oxide (In:Ga:Zn = 5:1:6), from site to site", "method": "Plane-wave PAW DFT in our DFT code, at the one k-point (¼, ¼, ¼) and at the film's own fixed lattice. r²SCAN found the structures, with the middle of a smooth cutoff at 330 eV in the searches and then at 540 eV. HSE06, DD-PBE0 and HISS are single points at those structures, at 510 eV. DD-PBE0 has 1/ε∞ = 0.256 of exact exchange, by the film's calculated ε∞, and HISS is a double range-separated hybrid. An even number of electrons was relaxed without spin, and then tested for a lower magnetic state in r²SCAN, but not in the hybrids. \"HSE06, relaxed\" is no single point, but has each structure converged again in HSE06. At each charge DFT relaxed starting structures about the site. Where a first round of those gave a form of the wanted sort, with an even number of electrons, a learned potential proposed more. The lowest form of that sort was taken, which needn't be the lowest in the cell. Where hops were searched, it then settled, step by step, into any lower minimum that it reaches with its charge kept, either over less than 0.2 eV or, if that minimum is no hop away, by a way no higher than its lowest hop. The film wasn't annealed about it. The two added O stay bonded: as a molecule at 0, a superoxide at −1 and a peroxide at −2. Unlike other even forms, the molecule was relaxed with spin, as a triplet, and has to keep at least 1.4 of its spin of 2 on its own atoms. Two separate added O may lie lower, and so may the charge −4, as two oxide ions. The first starts lay within about 3.5 Å of the chosen O, and were followed wherever they relaxed to. No dispersion correction was added, which would lower a molecule's energy in the film. Its turning and rattling are treated as harmonic vibrations, which is crude in a wide void. A formation energy has the Fermi level at the same method's conduction edge, counts O from ½O₂ at rest, and has Kumagai and Oba's correction for a charge's images. A level (q/q′) is the Fermi level at which those charges' lowest forms tie. Unless they say otherwise, levels are counted from the same method's conduction edge in the perfect cell, with its atoms at rest, so a positive one is in the band. The valence edge is that cell's highest filled level, and a level under it means that the holes would rather be in the band. Two charges' forms may lie at different places, and what is calculated from both then includes the energy of that move. The edges are from a 2×2×2 mesh through Γ. Electrons that spread over more than a quarter of the atoms are the band's, and give no value. Atoms' charges and spins, lengths and harmonic wavenumbers are r²SCAN's, the last with all but the defect's own atoms held. A free energy adds the ideal gases, those atoms' modes and an O₂'s spin states, less the chosen O's three modes for each O of the film that those atoms include or replace, and no other change in the film's vibrations or edges. To see whether the glass itself had relaxed, each of r²SCAN's forms was undone and relaxed, which can miss a gain. A form one hop away wasn't, and may include one. It's the end of a hop that was recorded, and others may end lower. In, Ga and Zn count as bonded to O, F or N within 2.65, 2.35 and 2.5 Å, and to Cl within 0.35 more. Two anions are bonded within 2.1 Å, or 2.3 with Cl. A metal's count of O leaves out an added O₂. Its bond to O is broken or made if it passes that length by 0.15 Å on both sides. Coordinates are in Å from the middle of the defect's anions, or from the O that has most of a lone hole, as are a form's distances to the chosen site and to other forms. The film's change leaves out any atom that is added or taken out, with its bonds.", "film's_making": "The film is modelled by 7 cubic, periodic and stoichiometric cells of 162 atoms, with no surface and no hydrogen of their own. A learned potential cooled each from a melt, at 10 K/ps from 1,900 to 700 K, at no pressure. 1 more of this film's cells was dropped for beginning to crystallise. r²SCAN relaxed the cells to zero pressure, though a cube keeps a shear stress of about 1 GPa, and aged them: it put a vacancy (neutral, and +2) or a proton at each O, or a hydride beside each metal atom, relaxed, undid that and relaxed again, and kept any form that was over 0.04 eV lower with no O–O or metal–metal bond. A wider search can still find lower ones. A sputtered or ALD film isn't made so, and its structure may differ.", "known_errors": "At 30 sites of ten such defects in three compositions, r²SCAN's search was repeated with up to twice the starts and other random shakes. Of their 55 forms, 51 kept their energy within 0.05 eV. The other four differed by 0.3 to 0.5 eV (20 to 35% of r²SCAN's mean gap), two each way, so a search can miss a lower form. In cells four times as large, relaxed again in r²SCAN at the lower cutoff and with no new search, 55 formation energies moved by 0.13 eV, and 39 levels by 0.12 (root mean squares; both about 9% of that gap). Those of charged added O, of two holes and of two trapped electrons moved by up to 0.5. At the same structures, 16 r²SCAN levels differed in VASP by 0.04 eV, and 47 formation energies by 0.08 (root mean squares; 3 and 6% of that gap). From each method's conduction edge, 27 two-electron levels of added O, and of N, F or Cl in an O's place, lay on average 0.60 eV higher in r²SCAN than in the RPA with G₀W₀'s edge, and 0.42 higher in HSE06 (20 and 14% of G₀W₀'s gap). DD-PBE0's and HISS's differed from the RPA's by 2 and 4% of it (root mean squares).", "lab_check": "No energy or level of this defect in an amorphous film was compared with a measurement, so those and their trends with composition are unchecked. We found no sound measured energy of a peroxide of In, Ga or Zn. In crystals, the enthalpies of making Li₂O₂, SrO₂ and BaO₂ from their metals' oxides and O₂ were compared with measured ones, at 298 K and with r²SCAN's harmonic modes. HSE06's were too high by 0.29 eV for each added O (a root mean square; 49% of their size), which misses our bar of 0.2 eV, DD-PBE0's by 49%, HISS's by 41% and r²SCAN's by 27%. HSE06's changes between metals were off by 17% of the measured changes, within our bar of 50%. HSE06's gap of amorphous InGaZnO₄ is 21% under measured ones, and DD-PBE0's and HISS's are 8 to 9% over.", "cell": {"atoms": "In30 Ga6 Zn36 O90", "side_Å": 12.78, "film's_density_g/cm³": 6.14}, "site": "cell 5, site 151, an O that was chosen beside its cell's widest void", "cell's_gap_eV": {"r²SCAN": 1.11, "HSE06": 2.16, "DD-PBE0": 2.91, "HISS": 3.03, "HSE06, relaxed": 2.22}, "calculated_static_permittivity_in_the_correction": 13.6, "charges": [{"charge": "0", "starting_structures": "28, of which 4 shared their charge with a band, or had another spin on the molecule", "it_is": "a triplet O₂ molecule", "bonds": ["O–O at 1.214 Å"], "its_anions": [{"atom": "O", "its_metals_(and_how_many_O_each_has)": "none", "Bader_charge_e": -0.06, "spin": 0.91}, {"atom": "O", "its_metals_(and_how_many_O_each_has)": "none", "Bader_charge_e": -0.1, "spin": 0.88}], "from_the_chosen_site_Å": 2.39, "film's_change": {"furthest_move": "O by 0.31 Å"}, "its_own_atoms'_wavenumbers_cm⁻¹": [1507, 232, 172, 124, 112, 78], "formation_energy_eV": {"r²SCAN": 0.31, "HSE06": 0.79, "DD-PBE0": 0.78, "HISS": 0.75, "HSE06, relaxed": 0.78}, "to_add_for_a_free_energy_eV": {"against": "0.2 bar of O₂", "100 °C": 0.61, "250 °C": 0.83}}, {"charge": "−1", "starting_structures": "14", "it_is": "a superoxide ion", "bonds": ["O–O at 1.326 Å"], "its_anions": [{"atom": "O", "its_metals_(and_how_many_O_each_has)": "Zn at 2.19 Å (4 O), In at 2.59 Å (5 O)", "Bader_charge_e": -0.38, "spin": 0.48}, {"atom": "O", "its_metals_(and_how_many_O_each_has)": "Zn at 2.05 Å (3 O)", "Bader_charge_e": -0.41, "spin": 0.45}], "from_the_chosen_site_Å": 2.5, "film's_change": {"furthest_move": "O by 0.63 Å", "move_over_0.5_Å": "1 O", "bonds_broken": "1 Zn–O", "bonds_made": "1 Ga–O"}, "atoms_within_3.5_Å_xyz": "O 0.25 0.60 -0.13; O -0.25 -0.60 0.13; Zn -1.62 -1.23 -1.25; Zn -1.36 1.67 -1.16; O -0.58 0.98 2.48; O 2.24 -1.72 -0.27; In 1.41 1.34 2.07; O -2.62 1.25 0.30; Ga 1.62 -2.32 1.33; O -1.77 0.20 -2.57; In -0.61 -1.02 2.93; O 1.58 -1.02 2.64; O -0.23 -2.82 1.72; Zn 1.30 -2.64 -1.67; O -0.06 2.91 -1.86; O -0.67 -2.61 -2.18", "its_own_atoms'_wavenumbers_cm⁻¹": [1178, 386, 258, 224, 205, 173], "highest_filled_Kohn–Sham_level,_where_it's_over_the_valence_edge_and_lies_at_the_defect,_from_the_conduction_edge_eV": {"r²SCAN": -0.52, "HSE06": -1.71, "DD-PBE0": -2.47, "HISS": -2.74, "HSE06, relaxed": -1.59}, "formation_energy_eV": {"r²SCAN": -0.09, "HSE06": 0.11, "DD-PBE0": -0.24, "HISS": -0.47, "HSE06, relaxed": 0.08}, "of_which_the_images'_correction_in_r²SCAN_eV": 0.09, "to_add_for_a_free_energy_eV": {"against": "0.2 bar of O₂", "100 °C": 0.7}}, {"charge": "−2", "starting_structures": "40", "it_is": "a peroxide ion", "bonds": ["O–O at 1.491 Å"], "its_anions": [{"atom": "O", "its_metals_(and_how_many_O_each_has)": "Zn at 2.04 Å (4 O), In at 2.28 Å (5 O)", "Bader_charge_e": -0.7}, {"atom": "O", "its_metals_(and_how_many_O_each_has)": "Zn at 1.97 Å (3 O), In at 2.51 Å (5 O)", "Bader_charge_e": -0.72}], "from_the_chosen_site_Å": 2.44, "film's_change": {"furthest_move": "O by 0.67 Å", "move_over_0.5_Å": "2 O", "bonds_broken": "1 Zn–O", "bonds_made": "1 Ga–O"}, "atoms_within_3.5_Å_xyz": "O 0.29 0.66 -0.19; O -0.29 -0.66 0.19; Zn -1.51 -1.15 -1.27; Zn -1.21 1.63 -1.17; In 1.29 1.35 1.74; O -0.64 1.13 2.50; Ga 1.45 -2.20 1.06; O 2.26 -1.72 -0.50; In -0.70 -0.92 2.66; O -2.66 1.31 0.16; O 1.50 -0.96 2.44; O -1.78 0.25 -2.67; O -0.34 -2.80 1.56; Zn 1.23 -2.54 -1.88; Zn 3.46 -0.24 -0.35", "its_own_atoms'_wavenumbers_cm⁻¹": [858, 470, 390, 315, 256, 220], "highest_filled_Kohn–Sham_level,_where_it's_over_the_valence_edge_and_lies_at_the_defect,_from_the_conduction_edge_eV": {"r²SCAN": 0.13, "HSE06": -0.98, "DD-PBE0": -1.74, "HISS": -1.97, "HSE06, relaxed": -0.88}, "formation_energy_eV": {"r²SCAN": 0.31, "HSE06": 0.39, "DD-PBE0": -0.28, "HISS": -0.56, "HSE06, relaxed": 0.3}, "of_which_the_images'_correction_in_r²SCAN_eV": 0.42, "to_add_for_a_free_energy_eV": {"against": "0.2 bar of O₂", "100 °C": 0.75}}], "between_the_charges'_forms_in_r²SCAN_Å": {"0 and −1": 1.2, "0 and −2": 1.3, "−1 and −2": 0.2}, "levels_from_the_conduction_edge_eV": {"(0/−2)": {"r²SCAN": 0.0, "HSE06": -0.2, "DD-PBE0": -0.53, "HISS": -0.66, "HSE06, relaxed": -0.24}, "(0/−1)": {"r²SCAN": -0.41, "HSE06": -0.68, "DD-PBE0": -1.02, "HISS": -1.22, "HSE06, relaxed": -0.7}, "(−1/−2)": {"r²SCAN": 0.4, "HSE06": 0.28, "DD-PBE0": -0.04, "HISS": -0.09, "HSE06, relaxed": 0.23}}, "correlation_energy_U,_the_second_electron's_level_less_the_first's_eV": {"r²SCAN": 0.8, "HSE06": 0.97, "DD-PBE0": 0.98, "HISS": 1.13, "HSE06, relaxed": 0.93}, "stablest_of_these_charges_at_the_conduction_edge,_before_any_hop": {"r²SCAN": "−1", "HSE06": "−1", "DD-PBE0": "−2", "HISS": "−2", "HSE06, relaxed": "−1"}, "those_methods_agree_on_it": false, "notes": ["At charge −2, in r²SCAN, the highest filled level lies over the conduction edge or within 0.3 eV of it, so in a larger cell the band may take its electrons."], "note_on_the_runs": "A run of rough relaxations has up to four, with the time of all and the steps of the longest.", "run_times": ["rough r²SCAN relaxations of a search, in our DFT code, 8 runs (162 to 164 atoms): 46 to 3,590 s each on 8 vCPUs (AMD EPYC, AMD EPYC 9755).", "rough r²SCAN relaxations of a search, in our DFT code, 27 runs (162 to 164 atoms): 73 to 1,652 s each on 4 vCPUs (AMD EPYC, Intel Xeon).", "relaxations with a learned potential, and not DFT, 2 runs (164 atoms): 6 to 7 s each on one shared H100.", "r²SCAN relaxation and single point, in our DFT code (164 atoms): 1,071 s on 16 vCPUs (AMD EPYC).", "single points in HSE06, DD-PBE0, HISS, with the search for lower states, in our DFT code, 3 runs (164 atoms): 42 to 268 s each on one H100.", "HSE06 relaxation and single point, in our DFT code, 3 runs (164 atoms): 23 to 102 s each on one H100.", "r²SCAN force constants by finite differences, in our DFT code, 4 runs (162 to 164 atoms): 307 to 1,431 s each on 8 vCPUs (AMD EPYC 9755).", "r²SCAN relaxation and single point, in our DFT code, 4 runs (162 to 164 atoms): 155 to 568 s each on 8 vCPUs (AMD EPYC, AMD EPYC 9755).", "the molecule O₂ in each method, in our DFT code (2 atoms): 66 s on one H200.", "r²SCAN relaxation and single point, in our DFT code (162 atoms): 17 s on one H200.", "single points in HSE06, DD-PBE0, HISS, with the search for lower states, in our DFT code (162 atoms): 48 s on one H200.", "HSE06 relaxation and single point, in our DFT code (162 atoms): 26 s on one H200.", "single points in r²SCAN, HSE06, DD-PBE0, HISS, with the search for lower states, in our DFT code (162 atoms): 128 s on one H200.", "single points in HSE06, with the search for lower states, in our DFT code (162 atoms): 34 s on one H200."]}